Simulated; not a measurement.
{"formula": "Pd2Sc2O7", "space_group": "Fd-3m", "property": "orbital make-up of the electronic states", "method": {"name": "r²SCAN, with Löwdin's projections of the states", "program": "our DFT code", "known_error": "In our tests on 61 crystals, our DFT code and VASP agreed within 0.05 eV on a centre and 1 point on a share nine times in ten, but another choice of orbitals often changes a share by 10 to 60% of itself, and typically moves a centre by 0.1 eV, or by 0.3 for an early metal's d and 0.7 for a metal's p."}, "notes": ["Our DFT code projects the states on free atoms' orbitals, made orthogonal by Löwdin's method, and our own script averages over energy, so counts and shares are approximate.", "A shell's centre is the mean energy of the middle 80% of its filled states, over all its element's atoms, and its marks are the means around their 10% and 90% points. Its count includes its share of the bonds, so a formally empty shell has one too.", "What a shell has below the lowest energy that is counted, as in the 2s bands of N, O and F, is left out, so its count can be short.", "Energies are from the valence-band top, and states are counted down to −12 eV. A shell may have gaps between its marks, so its centre is a mean and needn't be a level. Weight in a distant band can pull a mark far out, and the centre too.", "The shares of the highest filled and the lowest empty state are means over any states that are degenerate with them. Those within 0.3 eV can differ, since a flatter band nearby can outweigh that state.", "The rest of the states lies in shells that aren't named, such as most elements' outer s, or in no orbital, as between the atoms. Most metals' empty p shells aren't projected on, so their neighbours' counts and shares take in part of that weight.", "The d shell of Sc is wide enough to take in part of the neighbours' states, so its weight in the filled states can be too high.", "The remaining notes are on the crystal's structure and ground state.", "In our tests on compounds of Rh, Ir, Pd, Pt or Au with oxygen or a halogen, the gap in r²SCAN was typically 30 to 50% narrower than HSE06's, which may itself be too wide."], "structure": {"origin_choice": 2, "cell": {"a": 9.809}, "sites": [["Pd", "16c", 0, 0, 0], ["Sc", "16d", 0.5, 0.5, 0.5], ["O", "8b", 0.375, 0.375, 0.375], ["O", "48f", 0.3468, 0.125, 0.125]], "relaxed_in": "r²SCAN", "starting_structure": "a calculated one from the Alexandria database"}, "values": {"filled_shells": {"Pd 4d": {"electrons_per_atom": 7.8, "centre_eV": -3.38, "lower_mark_eV": -6.2, "upper_mark_eV": -0.5}, "Sc 3d": {"electrons_per_atom": 1.1, "centre_eV": -2.77, "lower_mark_eV": -5.4, "upper_mark_eV": -0.7}, "O 2p": {"electrons_per_atom": 4.9, "centre_eV": -2.74, "lower_mark_eV": -5.8, "upper_mark_eV": -0.5}}, "shares_within_0.3_eV_of_the_valence_band_top_percent": {"O 2p": 60, "Pd 4d": 35, "Sc 3d": 1, "the rest": 3}, "shares_within_0.3_eV_of_the_conduction_band_bottom_percent": {"Pd 4d": 46, "O 2p": 32, "Sc 3d": 12, "the rest": 11}, "shares_of_the_highest_filled_state_percent": {"O 2p": 59, "Pd 4d": 39, "the rest": 3}, "shares_of_the_lowest_empty_state_percent": {"Pd 4d": 47, "O 2p": 26, "Sc 3d": 16, "the rest": 11}}, "ground_state": {"method": "r²SCAN", "program": "our DFT code", "energy_above_hull_meV_per_atom": 0, "magnetic_order": "none"}, "run_times": {"this_property": ["Our DFT code, r²SCAN single point with density of states (22 atoms, 5×5×5 k-mesh, 10×10×10 k-mesh for the density of states): 18 s on 16 vCPUs (AMD EPYC)."]}}